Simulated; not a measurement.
{"formula": "ScTi2Se4", "space_group": "C2/m", "property": "electric field gradients and quadrupole couplings", "method": {"name": "r²SCAN", "program": "dft", "known_error": "In our tests on 74 crystals, none a known magnet or with a U, 83 quadrupole couplings lay typically 10% from the measured ones, but small ones can be far off, and in four salts with nearly degenerate d orbitals Fe's Mössbauer splittings were mostly 1.6 to 3 times too large."}, "notes": ["The gradients are for atoms at rest. Vzz is the tensor's principal value of largest size. A coupling is the size of eQVzz/h, for the isotope's tabulated quadrupole moment Q (Stone, IAEA, INDC(NDS)-0833, 2021). A site's number counts its element's sites in the structure's order.", "The gradients are those of the magnetic state, whose order, uneven filling of the orbitals or slight distortion can give a site a gradient or an asymmetry that the structure's symmetry forbids. Where it makes a site's atoms differ, the largest is given. An NQR line leaves out the hyperfine field of that order, which would split it.", "The remaining notes are on the crystal's structure and ground state.", "Without a U, r²SCAN can turn an insulating sulfide or selenide with moments into a metal, as r²SCAN did GaV₄S₈ in our tests, though most such metals had no gap in HSE06 either.", "r²SCAN can give a metal moments that are too large, or that the real one lacks, and can choose the wrong order."], "caution": "Some of these results are doubtful; see the notes after them.", "structure": {"cell": {"a": 13.939, "b": 3.698, "c": 6.466, "beta": 115.81}, "sites": [["Sc", "2a", 0, 0, 0], ["Ti", "4i", 0.2561, 0, 0.2948], ["Se", "4i", 0.1184, 0, 0.4578], ["Se", "4i", 0.3617, 0, 0.0204]], "relaxed_in": "r²SCAN", "starting_structure": "a calculated one from the Alexandria database"}, "values": {"sites": {"Sc": {"Vzz_1e21_V_per_m2": -2.49, "asymmetry": 0.02, "Vzz_axis": "at 51° to its shortest bond (to Se)", "isotope": "45Sc", "quadrupole_coupling_size_MHz": 13.3, "highest_NQR_line_MHz": 2.84}, "Ti": {"Vzz_1e21_V_per_m2": -2.02, "asymmetry": 0.52, "isotope": "49Ti", "quadrupole_coupling_size_MHz": 12.1, "highest_NQR_line_MHz": 2.51}, "Se1": {"Vzz_1e21_V_per_m2": 2.57, "asymmetry": 0.79}, "Se2": {"Vzz_1e21_V_per_m2": -2.75, "asymmetry": 0.01}}}, "ground_state": {"method": "r²SCAN", "program": "dft", "energy_above_hull_meV_per_atom": 18, "magnetic_order": "antiferromagnetic"}, "notes_on_the_results": {"notes": ["At Ti, Se1 and Se2, a coarser mesh of k-points may change the gradient by up to a quarter, or by 0.04 × 10²¹ V/m² where it is small."]}, "run_times": {"this_property": ["r²SCAN single point with electric field gradients, 2 runs (14 atoms, spin-polarised): 49 s (400 k-points) and 86 s (735 k-points) on 16 vCPUs (AMD EPYC)."]}}